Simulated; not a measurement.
{"formula": "YNbO4", "space_group": "C2/c", "property": "point defect", "of": {"defect": "O vacancy", "site": ["O", "8f", 0.2469, 0.4675, 0.2017]}, "method": {"name": "DD-RSH-CAM supercell at one k-point, with the atoms held where r²SCAN left them after a search in PBEsol, and corrected for its size", "program": "VASP 6.6.1, with our DFT code for the band gap and the permittivities, and pydefect 0.10.1 for the correction", "known_error": "Seven anion vacancies' levels were 0.2 eV from measured ones on average."}, "notes": ["Charges from +2 to −2 were calculated, in a supercell of 60 atoms whose images lie 9.8 Å apart. There, at one mean-value k-point, away from Γ, VASP relaxed eleven defect structures with PBEsol, and then, with r²SCAN, the best at each charge that the defect held. A relaxation stops, often at its first step in the second functional, once it is predicted to gain under 4 meV more in the first or 8 meV in the second, and that gain is counted. One that runs out of steps may have up to 50 meV left. The size correction (after Kumagai and Oba) uses a static permittivity of 13 to 30 by axis. Of two sites it is on the one that is lowest at a charge of +2, by 0.16 eV in PBEsol. Its other charges were started only there, and on another site its levels may differ.", "The remaining notes are on the crystal's structure and ground state.", "In a wide-gap oxide of Ti, V, Nb, Ta, Mo or W, the gap in r²SCAN is typically 0 to 15% below the measured edge of absorption, by our tests."], "caution": "Some of these results are doubtful; see the notes after them.", "structure": {"cell": {"a": 7.084, "b": 10.985, "c": 5.093, "beta": 131.81}, "sites": [["Y", "4e", 0, 0.1285, 0.25], ["Nb", "4e", 0, 0.6081, 0.25], ["O", "8f", 0.1604, 0.2896, 0.6617], ["O", "8f", 0.2469, 0.4675, 0.2017]], "relaxed_in": "r²SCAN", "starting_structure": "a measured one from the Crystallography Open Database"}, "values": {"host_band_gap_eV": 6.39, "stable_charges": [2, 1, 0, -1], "further_charges_may_be_stable": true, "transition_levels": [{"charges": "+2/+1", "above_valence_band_eV": 3.93, "below_conduction_band_eV": 2.46}, {"charges": "+1/0", "above_valence_band_eV": 4.67, "below_conduction_band_eV": 1.72}, {"charges": "0/-1", "above_valence_band_eV": 5.46, "below_conduction_band_eV": 0.94}]}, "ground_state": {"method": "r²SCAN", "program": "our DFT code", "energy_above_hull_meV_per_atom": 0, "magnetic_order": "none"}, "notes_on_the_results": {"notes": ["VASP then ran DD-RSH-CAM on five of the defect's structures and on the perfect cell, with the atoms held. Those are the states that were stable in r²SCAN or might become so, and the hybrid hasn't tested any other charge. The valence-band top is the perfect cell's highest level, moved by r²SCAN's step from its k-point to the true top, and the gap of 6.4 eV is DD-RSH-CAM's by our DFT code. DD-RSH-CAM's share of exact exchange falls from 100% at short range to 22% at long range, which is the inverse of the crystal's electronic permittivity, and is half way between at 0.3 Å. Where a band edge is made of d levels whose shell isn't full, DD-RSH-CAM's gap can be far too wide: by 1 to 3 eV in the monoxides from MnO to NiO (Liu et al., 2020, J. Phys.: Condens. Matter 32, 015502). In our tests it is 0.7 eV too wide in TiO₂, whose shell is empty, and in LiCoO₂, whose cobalt has no moment, it is 6.5 eV where HSE06 gives 4.2.", "A charge of −2 isn't counted, since its last carriers may belong to the host, and stay near the defect only in so small a cell. But it may be a real state of the defect.", "As the Fermi level rises through the gap, the defect's charge seems to go from +2 to +1, then 0, then −1, then −2. (+2/+1) lies 3.93 eV above the valence-band top and 2.46 eV below the conduction-band bottom. (+1/0) lies 4.67 eV above the valence-band top and 1.72 eV below the conduction-band bottom. (0/−1) lies 5.46 eV above the valence-band top and 0.94 eV below the conduction-band bottom. (−1/−2) isn't settled, and came out 6.38 eV above the valence-band top and 0.02 eV below the conduction-band bottom.", "Counting from the valence-band top, the study from r²SCAN's energies, in HSE06's gap of 5.2 eV, has (+2/+1) at 3.28 eV; (+1/0) at 3.85 eV; (0/−1) at 4.66 eV. That puts (+2/+1) 1.96 eV, (+1/0) 1.39 eV and (0/−1) 0.58 eV below HSE06's conduction-band bottom.", "At a charge of +2, its nearest Nb (at first 1.92 Å away) moves about 0.5 Å outwards, and its nearest Y (at first 2.33 Å away) moves about 0.2 Å outwards. At a charge of +1, with one unpaired electron and 77% of the atoms' spin on one Nb, its nearest Nb (at first 1.92 Å away) moves about 0.1 Å outwards, and its nearest Y (at first 2.33 Å away) moves about 0.15 Å outwards. At a charge of 0, its nearest Nb (at first 1.92 Å away) moves about 0.05 Å inwards, and its nearest Y (at first 2.33 Å away) moves about 0.05 Å outwards. At a charge of −1, with one unpaired electron and 84% of the atoms' spin on one Nb, its nearest Nb (at first 1.92 Å away) moves about 0.1 Å inwards, and its nearest Y (at first 2.33 Å away) moves by under 0.05 Å on average. At a charge of −2, its nearest Nb (at first 1.92 Å away) moves about 0.15 Å inwards, and its nearest Y (at first 2.33 Å away) moves by under 0.05 Å on average.", "At a charge of −1, DD-RSH-CAM leaves a force of 1.1 eV/Å, net of any in the perfect cell, on an atom, so that state might gain up to some tenths of an eV by relaxing.", "That near the conduction-band bottom, and at so high a charge, (−1/−2) may not lie in the gap at all, given the error of the correction for the cell's size.", "In the study in r²SCAN, the last electron at a charge of −1 is bound hardly more deeply, if at all, than one that traps itself in the perfect crystal, which gains 0.65 eV with its self-interaction avoided. So it may belong or pass to the host, and that charge may not be stable."]}, "run_times": {"this_property": ["Our DFT code, r²SCAN DFPT permittivity and Born charges with their ground state (12 atoms, 75 k-points): 52 s on 16 vCPUs (Intel Xeon).", "Our DFT code, RPA@r²SCAN dielectric matrix at one q-point with its ground state (12 atoms, 4 k-points, 1,326 empty bands, 150 eV screening cutoff): 18 s on 16 vCPUs (AMD EPYC).", "Our DFT code, DD-RSH-CAM single point (12 atoms, 45 k-points): 20 s on 16 vCPUs (AMD EPYC).", "Our DFT code, DD-RSH-CAM's screened stand-in single point with band energies (12 atoms, 45 k-points, bands at 6 k-points): 43 s on 16 vCPUs (AMD EPYC).", "Our DFT code, r²SCAN single point (12 atoms, 75 k-points): 4 s on 4 vCPUs (Intel Xeon).", "Our DFT code, HSE06 single point with band energies (12 atoms, 45 k-points, bands at 6 k-points): 35 s on 16 vCPUs (Intel Xeon).", "Our DFT code, r²SCAN single point with band energies (12 atoms, 128 k-points, bands at 4 k-points): 9 s on 4 vCPUs (Intel Xeon).", "Our DFT code, r²SCAN DFPT Γ-point phonons, permittivity and Born charges with their ground state (12 atoms, 75 k-points): 2.4 min on 16 vCPUs (Intel Xeon).", "pydefect, finite-size charge corrections, 17 runs: 2 to 3 s each on 4 vCPUs (AMD EPYC), summing to 35 s.", "Its runs, timed or not, include those on the perfect crystal, and the semilocal search for the defect's structures."]}}